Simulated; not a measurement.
{"formula": "BaZnSnS4", "space_group": "Fdd2", "property": "point defect", "of": {"defect": "Ni on Sn's site", "site": ["Sn", "16b", 0.0701, 0.375, 0.2917]}, "method": {"name": "HSE06 supercell at one k-point, with the atoms held where r²SCAN+rVV10 left them after a search in PBEsol, and corrected for its size", "program": "VASP 6.6.1, with our DFT code for the band gap and the permittivities, and pydefect 0.10.1 for the correction", "known_error": "Twelve levels of V to Ni in five semiconductors, none an oxide or halide, lay 0.2 eV too near the valence band on average and up to 0.75."}, "notes": ["Charges from +4 to −4 were calculated, in a supercell of 56 atoms whose images lie 12.4 Å apart. There, at one mean-value k-point, away from Γ, VASP relaxed 54 defect structures with PBEsol, and then, with r²SCAN+rVV10, the best at each charge that the defect held. A relaxation stops, often at its first step in the second functional, once it is predicted to gain under 4 meV more in the first or 8 meV in the second, and that gain is counted. One that runs out of steps may have up to 50 meV left. The size correction (after Kumagai and Oba) uses a static permittivity of 7.5 to 9.1 by axis. Of two sites it is on the one that is lowest at a charge of −2, by 0.02 eV in PBEsol. Its other charges were started only there, and on another site its levels may differ.", "Where Ni has a partly filled d or f shell, its levels are less sure, since its structures and spins come from semilocal functionals, and a hybrid too can misplace such a shell.", "Only the nearest neighbours are listed, so longer bonds may be left out.", "The remaining notes are on the crystal's structure and ground state.", "The gap in r²SCAN+rVV10 is typically 20 to 30% too narrow, by our tests."], "caution": "Some of these results are doubtful; see the notes after them.", "values": {"host_band_gap_eV": 3.42, "stable_charges": [2, 0, -1, -2], "further_charges_may_be_stable": true, "transition_levels": [{"charges": "+2/0", "above_valence_band_eV": 0.34, "below_conduction_band_eV": 3.07}, {"charges": "0/-1", "above_valence_band_eV": 0.96, "below_conduction_band_eV": 2.46}, {"charges": "-1/-2", "above_valence_band_eV": 2.03, "below_conduction_band_eV": 1.38}]}, "structure": {"cell": {"a": 21.391, "b": 21.868, "c": 12.689}, "sites": [["Ba", "8a", 0, 0, 0.0034], ["Ba", "8a", 0, 0, 0.5], ["Ba", "16b", 0.001, 0.2482, 0.0019], ["Zn", "16b", 0.0723, 0.1253, 0.2143], ["Zn", "16b", 0.1115, 0.1246, 0.7501], ["Sn", "16b", 0.0701, 0.375, 0.2917], ["Sn", "16b", 0.1132, 0.3757, 0.752], ["S", "16b", 0.0277, 0.3759, 0.6327], ["S", "16b", 0.0327, 0.124, 0.8718], ["S", "16b", 0.0457, 0.1261, 0.3886], ["S", "16b", 0.0482, 0.3742, 0.1083], ["S", "16b", 0.1248, 0.4573, 0.3776], ["S", "16b", 0.1263, 0.4569, 0.8791], ["S", "16b", 0.125, 0.0431, 0.1294], ["S", "16b", 0.1245, 0.0432, 0.6266]], "relaxed_in": "r²SCAN+rVV10", "starting_structure": "a measured one from the Crystallography Open Database"}, "ground_state": {"method": "r²SCAN+rVV10", "program": "our DFT code", "energy_above_hull_meV_per_atom": 10, "magnetic_order": "none"}, "notes_on_the_results": {"notes": ["VASP then ran HSE06 on nine of the defect's structures and on the perfect cell, with the atoms held. Those are the states that were stable in r²SCAN or might become so, with any other spin that lay lowest in PBEsol but that neither of the two could hold, and the hybrid hasn't tested any other charge. The valence-band top is the perfect cell's highest level, moved by r²SCAN's step from its k-point to the true top, and the gap of 3.4 eV is HSE06's by our DFT code. These values leave out spin–orbit coupling, which narrows the ground state's gap by 0.02 eV.", "The study in r²SCAN has these doubts. At a charge of −3, but for the move of the conduction-band bottom to HSE06's, electrons are bound hardly more deeply than in the perfect crystal, if at all, and may lie on the host. So that charge isn't counted. Whether a charge more negative than −2 is stable isn't known, since that turns on an energy that this method can't give. The hybrid ran only on its structures, so a level beside a charge of −3 isn't settled here either.", "As the Fermi level rises through the gap, the defect's charge goes from +2 to 0, then −1, then −2. (+2/0) lies 0.34 eV above the valence-band top and 3.07 eV below the conduction-band bottom. It takes more than one electron at once (negative U), and there the charge +1 lies 0.21 eV higher. (0/−1) lies 0.96 eV above the valence-band top and 2.46 eV below the conduction-band bottom. (−1/−2) lies 2.03 eV above the valence-band top and 1.38 eV below the conduction-band bottom.", "Counting from the valence-band top, the study from r²SCAN+rVV10's energies, in the same gap, has (+2/+1) at 0.12 eV; (+1/0) at 0.51 eV; (0/−1) at 1.22 eV; (−1/−2) at 2.42 eV; (−2/−3) at 3.26 eV. Not all of that study's levels are settled.", "At a charge of −2, with two unpaired electrons and 87% of the atoms' spin on one Ni, it has 4 S at 2.26 to 2.31 Å, where Sn had 4 S at 2.37 to 2.42 Å. At a charge of −1, with three unpaired electrons and 67% of the atoms' spin on one Ni, it has 4 S at 2.21 to 2.24 Å, where Sn had 4 S at 2.37 to 2.42 Å. At a charge of 0, with two unpaired electrons and 67% of the atoms' spin on one Ni, it has 4 S at 2.15 to 2.20 Å, where Sn had 4 S at 2.37 to 2.42 Å. At a charge of +2, with four unpaired electrons and 50% of the atoms' spin on one Ni, it has 4 S at 2.12 to 2.28 Å, where Sn had 4 S at 2.37 to 2.42 Å, and lies 0.6 Å off the site, and one S atom has moved 1.0 Å towards the defect's site, and two S have formed a bond of 2.06 Å.", "At a charge of +2, HSE06 leaves a force of 0.8 eV/Å, net of any in the perfect cell, on an atom, so that state might gain up to some tenths of an eV by relaxing.", "In r²SCAN another spin lay about as low at a charge of 0. The hybrid may not have been run with that spin, so such a charge may be more stable than it seems here.", "HSE06 often makes so wide a gap too narrow, by a few tenths of an eV or, in the widest, by over 2 eV, so levels may lie further from one edge or both than is given, and one just inside the true gap may be missed."]}, "run_times": {"this_property": ["Our DFT code, r²SCAN single point, 2 runs (56 atoms): 15 s (2×2×2 k-mesh) and 43 s (3×3×3 k-mesh) on 16 vCPUs (AMD EPYC).", "Our DFT code, r²SCAN single point with band energies, 2 runs (56 atoms, 2×2×2 k-mesh): 27 s (bands at 4 k-points) and 60 s (bands at 35 k-points) on 16 vCPUs (AMD EPYC).", "Our DFT code, HSE06 single point with band energies (56 atoms, 4 k-points, bands at 1 k-point): 11 min on 32 vCPUs (Intel Xeon).", "Our DFT code, r²SCAN single point with band energies (56 atoms, 3×3×3 k-mesh, bands at 4 k-points): 83 s on 16 vCPUs (Intel Xeon).", "Our DFT code, r²SCAN DFPT Γ-point phonons, permittivity and Born charges with their ground state (56 atoms, 16 k-points, further k-points of its own for the field's response): 20 min on 16 vCPUs (Intel Xeon).", "pydefect, finite-size charge corrections, 80 runs: 2 to 4 s each on 4 vCPUs, summing to 3.3 min.", "Its runs, timed or not, include those on the perfect crystal, and the semilocal search for the defect's structures."]}}